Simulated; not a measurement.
{"formula": "InCrS2", "space_group": "Cm", "property": "refractive index and optical absorption", "method": {"name": "r²SCAN by independent particles, moved to HSE06's gap, without excitons, local fields, phonons or spin–orbit coupling", "program": "dft", "known_error": "We have no test on magnets, and in our tests on 54 other crystals with direct gaps over 1.2 eV, it missed the refractive index measured below the gap by 3% on average."}, "notes": ["In a magnet one shift for all transitions is crude, and those within an ion's own shell, which colour many such crystals, are missing. Local fields would lower the index and the absorption most for light polarised perpendicular to its layers. In our tests on four layered semiconductors, that index less the one within the layers was 0.2 to 0.6 too high, so a large birefringence may be half the real one, and a small one many times too small or of the wrong sign.", "Spin–orbit coupling, which is left out, may change the gap and this spectrum.", "HSE06 can open a false gap in a magnetic chalcogenide, pnictide or intermetallic compound of V, Cr, Fe, Co or Ni that is really a metal, or make a real gap far too wide: in one of our tests three times the measured one.", "The onsets share the error of HSE06's gap. In our tests on 44 magnetic insulators of 3d metals, HSE06 missed the measured gap, mostly an edge of absorption, by 0.7 eV on average, and was usually too wide.", "The remaining notes are on the crystal's structure and ground state.", "r²SCAN can choose the wrong magnetic order, or give one to a crystal that really has none."], "caution": "The crystal's structure or ground state is in some doubt; see the notes after the results.", "values": {"refractive_index_at_long_wavelengths": 3.31, "electronic_permittivity": 10.9, "refractive_index_at_589_nm": 4.52, "refractive_index_at_589_nm_by_polarisation": {"at 21° from a": 3.83, "at 28° from c": 4.59, "along b": 5.08}, "birefringence_at_long_wavelengths": 0.312, "birefringence_at_589_nm": 1.252, "abbe_number": null, "onset_of_direct_absorption_at_1_per_μm_eV": 1.82, "onset_above_band_gap_eV": 0.37, "onset_of_direct_absorption_at_10_per_μm_eV": 1.88, "direct_absorption_at_589_nm_per_μm": 25, "efficiency_of_an_ideal_solar_cell_0.5_μm_thick_by_direct_absorption_percent": 19.9}, "structure": {"cell": {"a": 16.501, "b": 3.536, "c": 5.983, "beta": 96.98}, "sites": [["In", "2a", 0, 0, 0], ["In", "2a", 0.4068, 0, 0.5114], ["Cr", "2a", 0.2019, 0, 0.4329], ["Cr", "2a", 0.7093, 0, 0.9579], ["S", "2a", 0.1309, 0, 0.7614], ["S", "2a", 0.2907, 0, 0.1429], ["S", "2a", 0.6199, 0, 0.2478], ["S", "2a", 0.7835, 0, 0.6324]], "relaxed_in": "r²SCAN", "starting_structure": "a calculated one from the Alexandria database"}, "ground_state": {"method": "r²SCAN", "program": "dft", "energy_above_hull_meV_per_atom": 32, "magnetic_order": "antiferromagnetic"}, "notes_on_the_results": {"notes": ["Every transition is moved up by 0.43 eV, which makes the least direct gap 1.82 eV, as in HSE06. The band gap in HSE06 is 1.45 eV, and without phonons nothing is absorbed between the two.", "The transition across r²SCAN's least direct gap is weak: its Kane energy 2|p|²/m is 0.06 eV, as a mean over polarisations. The first transition at that point whose mean Kane energy is 1 eV or more lies 0.35 eV higher. But absorption is strong just above that gap, so the transition across the least direct gap doesn't describe the edge.", "The polarisations' onsets lie close together: their spread, from where one reaches 1 per μm to where all do, is 0.02 eV.", "Up to 9 eV, the mean ε₂, smoothed by 0.1 eV, has peaks of 13 at 2.9 eV and 12 at 4.4 eV.", "Light of 589 nm lies above the direct gap, so the index there is the real part of a complex one, which we haven't tested and which can change fast with the wavelength. The mean index doesn't rise from 656 nm to 486, where it is 4.61 and 3.78, so it has no Abbe number.", "Sunlight (AM1.5G) offers 30.8 mA/cm² above the band gap of 1.45 eV, of which a film 500 nm thick on a mirror, with no reflection at its front, absorbs 19.0 by direct transitions. With only the radiative loss of a perfect absorber with that gap, a film's efficiency would be 19.9%. With so indirect a gap a real film also absorbs with a phonon's help, as silicon does, and could be far more efficient.", "The remaining notes are on the crystal's structure and ground state.", "The crystal's relaxation began in space group R3m with 4 atoms in the primitive cell, and didn't keep that symmetry.", "Against the structure on which the magnetic orders were first compared, the lowest one's relaxation strains the crystal by up to 1.2% and shifts atoms by up to 0.80 Å.", "Without a U, the gap in r²SCAN of a compound with moments on an open d shell can be several times too narrow."]}, "run_times": {"this_property": ["HSE06 single point with band energies (16 atoms, 24 k-points, bands at 8 k-points, spin-polarised): 58 s on 16 vCPUs (AMD EPYC).", "PBEsol+U single point (16 atoms, 10 k-points, spin-polarised): 10 s on 4 vCPUs (AMD EPYC).", "HSE06 single point (16 atoms, 24 k-points, spin-polarised): 32 s on 16 vCPUs (AMD EPYC).", "r²SCAN single point with independent-particle optics (16 atoms, 800 k-points, 164 bands, k·p interpolation between the k-points, spin-polarised): 6.5 min on 16 vCPUs (AMD EPYC).", "r²SCAN single point with independent-particle optics (16 atoms, 800 k-points, 1 k-point for the optics, 44 empty bands, spin-polarised): 3.0 min on 16 vCPUs (AMD EPYC).", "Together these used 2.9 vCPU-hours."]}}